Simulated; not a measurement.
{"formula": "YbMgNiH4", "space_group": "P2_13", "property": "refractive index and optical absorption", "method": {"name": "r²SCAN by independent particles, moved to HSE06's gap, without excitons, local fields, phonons or spin–orbit coupling", "program": "dft", "known_error": "We have no test on compounds of ytterbium, and in our tests on 54 other crystals with direct gaps over 1.2 eV, it missed the refractive index measured below the gap by 3% on average."}, "notes": ["The onsets share the error of HSE06's gap. In our tests on two compounds of divalent ytterbium, HSE06's gap without spin–orbit coupling was 0.3 and 0.85 eV narrower than the measured one.", "HSE06 puts ytterbium's filled 4f levels too high, so a gap that starts from them is too narrow, and far too narrow with the coupling.", "Coordinates of k are in the reciprocal axes of the conventional cell.", "The remaining notes are on the crystal's structure and ground state.", "r²SCAN binds trivalent Yb too weakly, by about 0.6 eV for each Yb atom beyond its usual error, and divalent YbCl₂ by 0.4, in our tests against measurement.", "r²SCAN puts ytterbium's filled 4f states too high, so the real gap may be much wider than r²SCAN's.", "With spin–orbit coupling a gap in r²SCAN is usually too narrow, so it needn't be nearer the real one than the gap without."], "caution": "Some of these results are doubtful; see the notes after them.", "structure": {"cell": {"a": 6.608}, "sites": [["Yb", "4a", 0.3501, 0.3501, 0.3501], ["Mg", "4a", 0.6585, 0.6585, 0.6585], ["Ni", "4a", 0.0444, 0.0444, 0.0444], ["H", "4a", 0.9069, 0.9069, 0.9069], ["H", "12b", 0.0604, 0.5584, 0.2408]], "relaxed_in": "r²SCAN", "starting_structure": "a calculated one from the Materials Project"}, "values": {"refractive_index_at_long_wavelengths": 2.68, "electronic_permittivity": 7.19, "refractive_index_at_589_nm": 3.13, "abbe_number": null, "onset_of_direct_absorption_at_1_per_μm_eV": 2.49, "onset_above_band_gap_eV": 0.19, "onset_of_direct_absorption_at_10_per_μm_eV": 2.53, "direct_absorption_at_589_nm_per_μm": 0, "efficiency_of_an_ideal_solar_cell_0.5_μm_thick_by_direct_absorption_percent": 11.6}, "ground_state": {"method": "r²SCAN", "program": "dft", "energy_above_hull_meV_per_atom": 24, "magnetic_order": "none"}, "notes_on_the_results": {"notes": ["The shift to HSE06's gap, of 1.72 eV, is probably set by d or f levels. It would then be false for the other transitions, and this spectrum far from the real one.", "Every transition is moved up by 1.72 eV, which makes the least direct gap 2.49 eV, as in HSE06. The band gap in HSE06 is 2.30 eV, and without phonons nothing is absorbed between the two.", "The transition across r²SCAN's least direct gap, at a point near k = (0.44, 0, 0), is weak: its Kane energy 2|p|²/m is 0.10 eV, as a mean over polarisations. Several states lie at each end, and the Kane energy is summed over those at one end. No transition at that point up to 3.0 eV higher has a mean Kane energy of 1 eV. But absorption is strong just above that gap, so the transition across the least direct gap doesn't describe the edge.", "Up to 9 eV, the mean ε₂, smoothed, has peaks of 10 at 2.7 eV and 12 at 4.5 eV.", "The index rises by 1.3231 from 656 to 486 nm, for an Abbe number of 1.6, which doesn't count, since the crystal absorbs at or near those wavelengths.", "Sunlight (AM1.5G) offers 8.9 mA/cm² above the band gap of 2.30 eV, of which a film 500 nm thick on a mirror, with no reflection at its front, absorbs 6.3 by direct transitions. With only the radiative loss of a perfect absorber with that gap, a film's efficiency would be 11.6%. That is as uncertain as the absorption near the edge.", "The shift exceeds the gap that it corrects, so the strength of the absorption near the edge is uncertain. r²SCAN misplaces the f levels of Yb, so the transitions from or to them are unreliable.", "Spin–orbit coupling, which is left out, narrows the least direct gap by 0.58 eV, and may move the onsets by as much. The absorption at 589 nm could then be much stronger. A solar cell's efficiency could be far from this one."]}, "run_times": {"this_property": ["HSE06 single point with band energies (28 atoms, 54 k-points, bands at 3 k-points): 2.4 min on 16 vCPUs (AMD EPYC).", "r²SCAN single point with independent-particle optics, 2 runs (28 atoms, 108 k-points): 50 s (1 k-point for the optics, 75 empty bands) and 13 min (110 empty bands) on 4 vCPUs (AMD EPYC).", "Together these used 95 vCPU-minutes."]}}